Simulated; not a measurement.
{"formula": "Dy2Rh3Sn5", "space_group": "Cmc2_1", "property": "orbital make-up of the electronic states", "method": {"name": "r²SCAN, with Löwdin's projections of the states", "program": "our DFT code", "known_error": "In our tests on 61 crystals, our DFT code and VASP agreed within 0.05 eV on a centre and 1 point on a share nine times in ten, but another choice of orbitals often changes a share by 10 to 60% of itself, and typically moves a centre by 0.1 eV, or by 0.3 for an early metal's d and 0.7 for a metal's p."}, "notes": ["Our DFT code projects the states on free atoms' orbitals, made orthogonal by Löwdin's method, and our own script averages over energy, so counts and shares are approximate.", "A shell's centre is the mean energy of the middle 80% of its filled states, over all its element's atoms, and its marks are the means around their 10% and 90% points. Its count includes its share of the bonds, so a formally empty shell has one too.", "Energies are from the Fermi level, and states are counted down to −12 eV, or −17 for Dy 5d, Sn 5s and Sn 5p. A shell may have gaps between its marks, so its centre is a mean and needn't be a level. Weight in a distant band can pull a mark far out, and the centre too.", "Densities of states are of both spins, and are converged to about 5%, except beside narrow peaks and in dips. Those at the Fermi level are averaged over about 0.1 eV, so beside a steep edge they take in its tail.", "The rest of the states lies in shells that aren't named, such as most elements' outer s, or in no orbital, as between the atoms. Most metals' empty p shells aren't projected on, so their neighbours' counts and shares take in part of that weight.", "The d shell of Dy is wide enough to take in part of the neighbours' states, so its weight in the filled states and at the Fermi level can be too high.", "These states are calculated without spin–orbit coupling, which would split Sn 5p.", "The remaining notes are on the crystal's structure and ground state.", "Dy is calculated as trivalent, with its 4f electrons held in the core, so their moment and levels are left out. Its PAW file is pslibrary's, regenerated with an added f projector that was set by agreement with VASP.", "The ground state's values with spin–orbit coupling are our DFT code's without it, plus the changes that VASP finds in r²SCAN, since our DFT code can't add it with our PAW files that hold 4f electrons in the core."], "values": {"filled_shells": {"Dy 5d": {"electrons_per_atom": 2.2, "centre_eV": -2.54, "lower_mark_eV": -7.2, "upper_mark_eV": -0.4}, "Rh 4d": {"electrons_per_atom": 8.5, "centre_eV": -2.49, "lower_mark_eV": -4.3, "upper_mark_eV": -1.1}, "Sn 5s": {"electrons_per_atom": 1.3, "centre_eV": -7.72, "lower_mark_eV": -9.8, "upper_mark_eV": -3.1}, "Sn 5p": {"electrons_per_atom": 2.6, "centre_eV": -3.17, "lower_mark_eV": -6.7, "upper_mark_eV": -0.6}}, "states_at_the_fermi_level_per_eV_per_atom": 0.39, "mean_states_per_eV_per_atom_in_ranges_from_the_fermi_level": {"−1.5 to 0 eV": 0.65, "−0.3 to 0 eV": 0.49, "0 to 0.3 eV": 0.32, "0 to 1.5 eV": 0.3}, "shares_at_the_fermi_level_percent": {"Sn 5p": 37, "Rh 4d": 28, "Dy 5d": 24, "Sn 5s": 5, "the rest": 6}, "states_at_the_fermi_level_per_eV_per_atom_of_its_element": {"Dy 5d": 0.47, "Rh 4d": 0.36, "Sn 5s": 0.04, "Sn 5p": 0.29}}, "structure": {"cell": {"a": 4.401, "b": 26.358, "c": 7.211}, "sites": [["Dy", "4a", 0, 0.0247, 0], ["Dy", "4a", 0, 0.3285, 0.0227], ["Rh", "4a", 0, 0.1064, 0.7461], ["Rh", "4a", 0, 0.2775, 0.5302], ["Rh", "4a", 0, 0.4496, 0.7775], ["Sn", "4a", 0, 0.0962, 0.3755], ["Sn", "4a", 0, 0.2053, 0.8152], ["Sn", "4a", 0, 0.21, 0.2434], ["Sn", "4a", 0, 0.38, 0.4934], ["Sn", "4a", 0, 0.4527, 0.1614]], "relaxed_in": "r²SCAN", "starting_structure": "a calculated one from the Materials Project"}, "ground_state": {"method": "r²SCAN", "program": "our DFT code", "energy_above_hull_meV_per_atom": 0, "magnetic_order_without_4f_moments": "none"}, "notes_on_the_results": {"notes": ["Within 1.5 eV of the Fermi level the density of states, per eV and atom and averaged over about 0.1 eV, is highest (0.79) at −1.45 eV. Within 1.5 eV of the Fermi level it is lowest (0.16) at +1.05 eV."]}, "run_times": {"this_property": ["Our DFT code, r²SCAN single point with density of states (20 atoms, 320 k-points, 2,025-point k-mesh for the density of states): 6.4 min on 16 vCPUs (AMD EPYC)."]}}